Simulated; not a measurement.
{"formula": "Ba2ZnAs2", "space_group": "Cmc2_1", "property": "orbital make-up of the electronic states", "method": {"name": "r²SCAN+rVV10, with Löwdin's projections of the states", "program": "our DFT code", "known_error": "In our tests on 61 crystals, our DFT code and VASP agreed within 0.05 eV on a centre and 1 point on a share nine times in ten, but another choice of orbitals often changes a share by 10 to 60% of itself, and typically moves a centre by 0.1 eV, or by 0.3 for an early metal's d and 0.7 for a metal's p."}, "notes": ["Our DFT code projects the states on free atoms' orbitals, made orthogonal by Löwdin's method, and our own script averages over energy, so counts and shares are approximate.", "A shell's centre is the mean energy of the middle 80% of its filled states, over all its element's atoms, and its marks are the means around their 10% and 90% points. Its count includes its share of the bonds, so a formally empty shell has one too.", "In our tests against measurement (in arXiv:1505.05245 and arXiv:2007.11150), r²SCAN put the d states of Zn and Cd 1.6 to 3.2 eV too high.", "Energies are from the valence-band top, and states are counted down to −17 eV. A shell may have gaps between its marks, so its centre is a mean and needn't be a level. Weight in a distant band can pull a mark far out, and the centre too.", "The shares of the highest filled and the lowest empty state are means over any states that are degenerate with them. Those within 0.3 eV can differ, since a flatter band nearby can outweigh that state.", "The rest of the states lies in shells that aren't named, such as most elements' outer s, or in no orbital, as between the atoms. Most metals' empty p shells aren't projected on, so their neighbours' counts and shares take in part of that weight.", "The empty d shell of Ba is projected on for the shares, and not for the counts.", "The d shell of Ba is wide enough to take in part of the neighbours' states, so its weight in the filled states can be too high.", "These states are calculated without spin–orbit coupling, which would split Ba 5p."], "caution": "The crystal's structure or ground state is in some doubt; see the notes after the results.", "structure": {"cell": {"a": 4.396, "b": 18.199, "c": 7.888}, "sites": [["Ba", "4a", 0, 0.0289, 0], ["Ba", "4a", 0, 0.2093, 0.3158], ["Zn", "4a", 0, 0.3836, 0.0979], ["As", "4a", 0, 0.1608, 0.7201], ["As", "4a", 0, 0.4258, 0.799]], "relaxed_in": "r²SCAN+rVV10", "starting_structure": "a calculated one from the Open Quantum Materials Database"}, "values": {"filled_shells": {"Ba 5p": {"electrons_per_atom": 6.0, "centre_eV": -13.44, "lower_mark_eV": -13.8, "upper_mark_eV": -12.6}, "Zn 3d": {"electrons_per_atom": 10.0, "centre_eV": -7.31, "lower_mark_eV": -7.4, "upper_mark_eV": -7.1}, "As 4s": {"electrons_per_atom": 1.8, "centre_eV": -10.0, "lower_mark_eV": -11.5, "upper_mark_eV": -7.7}, "As 4p": {"electrons_per_atom": 4.8, "centre_eV": -1.74, "lower_mark_eV": -4.1, "upper_mark_eV": -0.8}}, "shares_within_0.3_eV_of_the_valence_band_top_percent": {"As 4p": 81, "Ba 5d": 14, "Zn 3d": 1, "the rest": 4}, "shares_within_0.3_eV_of_the_conduction_band_bottom_percent": {"Ba 5d": 70, "As 4p": 10, "As 4s": 1, "the rest": 19}, "shares_of_the_highest_filled_state_percent": {"As 4p": 87, "Ba 5d": 8, "Zn 3d": 1, "the rest": 3}, "shares_of_the_lowest_empty_state_percent": {"Ba 5d": 72, "As 4p": 9, "the rest": 19}}, "ground_state": {"method": "r²SCAN+rVV10", "program": "our DFT code", "energy_above_hull_meV_per_atom": 38, "magnetic_order": "none"}, "notes_on_the_results": {"notes": ["The highest energy at which Ba 5p holds most of the states is −12.94 eV, and the next band begins 2.05 eV above that.", "The remaining notes are on the crystal's structure and ground state.", "The crystal's relaxation moved far from the starting structure.", "The crystal lies 38 meV per atom above another structure of this formula, a measured one (COD 4315625) in space group Ibam.", "In r²SCAN+rVV10, a gap as narrow as this crystal's is often half the real one, or less."]}, "run_times": {"this_property": ["Our DFT code, r²SCAN+rVV10 single point with density of states, 2 runs (10 atoms, 196 k-points, 1,183-point k-mesh for the density of states): 63 to 85 s each on 16 vCPUs (AMD EPYC).", "Of these, the runs added for the analysis of the shells (methods run: r²SCAN+rVV10) used 17 vCPU-minutes.", "Of these, the runs added for the analysis of the band edges (methods run: r²SCAN+rVV10) used 23 vCPU-minutes.", "A calculation may also rest on runs that weren't added for it."]}}